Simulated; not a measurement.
{"series": "GaN with 8 X on cation sites and 8 Hf on cation sites, in a cell of 48 formula units, as a film at +2% strain", "what_changes": "the element X", "about": "These values are gathered from the members' own records, and the series may have further members that aren't given here. A pair of members is compared in the methods that have both. The methods disagree on it if two put it in opposite orders, each by more than any stated margin, and it's otherwise too close to tell if one is within that margin. Signs are counted likewise. A percentage is null where the mean size is within the margin. Agreement between methods doesn't show that they're right.", "quantities": [{"quantity": "the wurtzite phase's gap, in eV", "methods_and_checks": ["DFT, from structures that the learned potential PET-MAD proposed. Each semilocal functional has its own relaxations, and any other method is a single point on those of r²SCAN+rVV10. A film is a bulk cell, strained from its own composition's stress-free wurtzite phase. The gap counts a defect's level. The nearest checks against measurements follow. The HSE06 gap, against AlScN, AlBN, AlYN and ZnMgO films: 12% off on 13 values (mark 10%); the changes are 39% off; 7 of 8 go the right way. This missed our marks."], "members": [{"member": "Mg", "r²SCAN+rVV10": 1.98, "r²SCAN": 1.99, "PBEsol": 1.53, "LDA": 1.72, "HSE06": 2.78}, {"member": "Ca", "r²SCAN+rVV10": 1.58, "r²SCAN": 1.58, "PBEsol": 1.19, "LDA": 1.35, "HSE06": 2.37}, {"member": "Zn", "r²SCAN+rVV10": 1.64, "r²SCAN": 1.65, "PBEsol": 1.24, "LDA": 1.41, "HSE06": 2.5}], "agreement": {"margin": 0.03, "all methods": {"on_each_member's_sign": {"agree": 3, "disagree": 0}, "on_each_pair's_order": {"agree": 3, "disagree": 0}}, "r²SCAN against r²SCAN+rVV10": {"on_each_member's_sign": {"agree": 3, "disagree": 0}, "on_each_pair's_order": {"agree": 3, "disagree": 0}, "mean_difference": 0.00667, "mean_absolute_difference_as_percent_of_the_mean_size": 0.4, "mean_absolute_difference_in_changes_between_members_as_percent_of_their_mean_size": 2.5}, "PBEsol against r²SCAN+rVV10": {"on_each_member's_sign": {"agree": 3, "disagree": 0}, "on_each_pair's_order": {"agree": 3, "disagree": 0}, "mean_difference": -0.413, "mean_absolute_difference_as_percent_of_the_mean_size": 23.8, "mean_absolute_difference_in_changes_between_members_as_percent_of_their_mean_size": 15.0}, "LDA against r²SCAN+rVV10": {"on_each_member's_sign": {"agree": 3, "disagree": 0}, "on_each_pair's_order": {"agree": 3, "disagree": 0}, "mean_difference": -0.24, "mean_absolute_difference_as_percent_of_the_mean_size": 13.8, "mean_absolute_difference_in_changes_between_members_as_percent_of_their_mean_size": 7.5}, "HSE06 against r²SCAN+rVV10": {"on_each_member's_sign": {"agree": 3, "disagree": 0}, "on_each_pair's_order": {"agree": 3, "disagree": 0}, "mean_difference": 0.817, "mean_absolute_difference_as_percent_of_the_mean_size": 47.1, "mean_absolute_difference_in_changes_between_members_as_percent_of_their_mean_size": 17.5}}}, {"quantity": "the barrier to uniform reversal by the layered hexagonal structure, in meV per formula unit", "methods_and_checks": ["DFT, from structures that the learned potential PET-MAD proposed. Each semilocal functional has its own relaxations, and any other method is a single point on those of r²SCAN+rVV10. A film is a bulk cell, strained from its own composition's stress-free wurtzite phase. A barrier is its top over the starting state, so it leaves out the larger climb from any lower structure on the way. Barriers have no measured values. The nearest checks against measurements follow, for r²SCAN+rVV10. The steepest slope of a uniform reversal's energy against its polarisation, in stress-free cells, against alloy films' coercive fields: 4.0 times as large on 9 values (mark 50%). This missed our marks. In clamped AlScN it's 6 times. Films switch by nuclei and moving walls. That slope's relative changes, against those of coercive fields: the changes are 39% off; 12 of 14 go the right way. This met our marks."], "members": [{"member": "Mg", "r²SCAN+rVV10": 245.1, "r²SCAN": 251.9, "PBEsol": 230.3, "LDA": 237.2, "HSE06": 257.4}, {"member": "Ca", "r²SCAN+rVV10": 249.9, "r²SCAN": 256.7, "PBEsol": 231.2, "LDA": 235.5, "HSE06": 264.9}, {"member": "Zn", "r²SCAN+rVV10": 284.7, "r²SCAN": 288.8, "PBEsol": 268.5, "LDA": 280.3, "HSE06": 296.6}], "agreement": {"margin": 2.0, "all methods": {"on_each_member's_sign": {"agree": 3, "disagree": 0}, "on_each_pair's_order": {"agree": 2, "disagree": 0, "too_close_to_tell": 1}}, "r²SCAN against r²SCAN+rVV10": {"on_each_member's_sign": {"agree": 3, "disagree": 0}, "on_each_pair's_order": {"agree": 3, "disagree": 0}, "mean_difference": 5.9, "mean_absolute_difference_as_percent_of_the_mean_size": 2.3, "mean_absolute_difference_in_changes_between_members_as_percent_of_their_mean_size": 6.8}, "PBEsol against r²SCAN+rVV10": {"on_each_member's_sign": {"agree": 3, "disagree": 0}, "on_each_pair's_order": {"agree": 2, "disagree": 0, "too_close_to_tell": 1}, "mean_difference": -16.6, "mean_absolute_difference_as_percent_of_the_mean_size": 6.4, "mean_absolute_difference_in_changes_between_members_as_percent_of_their_mean_size": 9.8}, "LDA against r²SCAN+rVV10": {"on_each_member's_sign": {"agree": 3, "disagree": 0}, "on_each_pair's_order": {"agree": 2, "disagree": 0, "too_close_to_tell": 1}, "mean_difference": -8.9, "mean_absolute_difference_as_percent_of_the_mean_size": 3.4, "mean_absolute_difference_in_changes_between_members_as_percent_of_their_mean_size": 25.3}, "HSE06 against r²SCAN+rVV10": {"on_each_member's_sign": {"agree": 3, "disagree": 0}, "on_each_pair's_order": {"agree": 3, "disagree": 0}, "mean_difference": 13.1, "mean_absolute_difference_as_percent_of_the_mean_size": 5.0, "mean_absolute_difference_in_changes_between_members_as_percent_of_their_mean_size": 7.8}}}, {"quantity": "the barrier on the lowest free path found, in meV per formula unit", "methods_and_checks": ["DFT, from structures that the learned potential PET-MAD proposed. Each semilocal functional has its own relaxations, and any other method is a single point on those of r²SCAN+rVV10. A film is a bulk cell, strained from its own composition's stress-free wurtzite phase. A barrier is its top over the starting state, so it leaves out the larger climb from any lower structure on the way. On a free path the rows of atoms needn't reverse in step, so its barrier depends on the cell's size. The main method is r²SCAN+rVV10. The other methods have only the saddle that is highest in the main one. Barriers have no measured values. The nearest checks against measurements follow, for r²SCAN+rVV10. The steepest slope of a uniform reversal's energy against its polarisation, in stress-free cells, against alloy films' coercive fields: 4.0 times as large on 9 values (mark 50%). This missed our marks. In clamped AlScN it's 6 times. Films switch by nuclei and moving walls. That slope's relative changes, against those of coercive fields: the changes are 39% off; 12 of 14 go the right way. This met our marks."], "members": [{"member": "Mg", "r²SCAN+rVV10": 80.6, "r²SCAN": 77.7, "PBEsol": 76.1, "LDA": 79.7, "HSE06": 76.4}, {"member": "Ca", "r²SCAN+rVV10": 61.0, "r²SCAN": 58.7, "PBEsol": 57.2, "LDA": 60.4, "HSE06": 58.3}, {"member": "Zn", "r²SCAN+rVV10": 80.3, "r²SCAN": 75.8, "PBEsol": 75.0, "LDA": 80.5, "HSE06": 73.8}], "agreement": {"margin": 2.0, "all methods": {"on_each_member's_sign": {"agree": 3, "disagree": 0}, "on_each_pair's_order": {"agree": 2, "disagree": 0, "too_close_to_tell": 1}}, "r²SCAN against r²SCAN+rVV10": {"on_each_member's_sign": {"agree": 3, "disagree": 0}, "on_each_pair's_order": {"agree": 2, "disagree": 0, "too_close_to_tell": 1}, "mean_difference": -3.23, "mean_absolute_difference_as_percent_of_the_mean_size": 4.4, "mean_absolute_difference_in_changes_between_members_as_percent_of_their_mean_size": 11.2}, "PBEsol against r²SCAN+rVV10": {"on_each_member's_sign": {"agree": 3, "disagree": 0}, "on_each_pair's_order": {"agree": 2, "disagree": 0, "too_close_to_tell": 1}, "mean_difference": -4.53, "mean_absolute_difference_as_percent_of_the_mean_size": 6.1, "mean_absolute_difference_in_changes_between_members_as_percent_of_their_mean_size": 7.7}, "LDA against r²SCAN+rVV10": {"on_each_member's_sign": {"agree": 3, "disagree": 0}, "on_each_pair's_order": {"agree": 2, "disagree": 0, "too_close_to_tell": 1}, "mean_difference": -0.433, "mean_absolute_difference_as_percent_of_the_mean_size": 0.8, "mean_absolute_difference_in_changes_between_members_as_percent_of_their_mean_size": 5.6}, "HSE06 against r²SCAN+rVV10": {"on_each_member's_sign": {"agree": 3, "disagree": 0}, "on_each_pair's_order": {"agree": 2, "disagree": 0, "too_close_to_tell": 1}, "mean_difference": -4.47, "mean_absolute_difference_as_percent_of_the_mean_size": 6.0, "mean_absolute_difference_in_changes_between_members_as_percent_of_their_mean_size": 19.4}}}, {"quantity": "the polarisation that reverses by the layered hexagonal structure, in μC/cm²", "methods_and_checks": ["DFT, from structures that the learned potential PET-MAD proposed. Each semilocal functional has its own relaxations, and any other method is a single point on those of r²SCAN+rVV10. A film is a bulk cell, strained from its own composition's stress-free wurtzite phase. The nearest checks against measurements follow, for r²SCAN+rVV10. The polarisation, against the remanent one of AlScN, AlBN, AlYN, AlGdN, GaScN and ZnMgO films: 7% off on 15 values (mark 10%); the changes are 37% off; 6 of 6 go the right way. This met our marks."], "members": [{"member": "Mg", "r²SCAN+rVV10": 110.5, "r²SCAN": 110.9, "PBEsol": 110.5, "LDA": 112.1}, {"member": "Ca", "r²SCAN+rVV10": 104.1, "r²SCAN": 104.5, "PBEsol": 104.2, "LDA": 105.4}, {"member": "Zn", "r²SCAN+rVV10": 113.6, "r²SCAN": 113.8, "PBEsol": 113.6, "LDA": 115.4}], "agreement": {"margin": 0.3, "all methods": {"on_each_member's_sign": {"agree": 3, "disagree": 0}, "on_each_pair's_order": {"agree": 3, "disagree": 0}}, "r²SCAN against r²SCAN+rVV10": {"on_each_member's_sign": {"agree": 3, "disagree": 0}, "on_each_pair's_order": {"agree": 3, "disagree": 0}, "mean_difference": 0.333, "mean_absolute_difference_as_percent_of_the_mean_size": 0.3, "mean_absolute_difference_in_changes_between_members_as_percent_of_their_mean_size": 2.1}, "PBEsol against r²SCAN+rVV10": {"on_each_member's_sign": {"agree": 3, "disagree": 0}, "on_each_pair's_order": {"agree": 3, "disagree": 0}, "mean_difference": 0.0333, "mean_absolute_difference_as_percent_of_the_mean_size": 0.0, "mean_absolute_difference_in_changes_between_members_as_percent_of_their_mean_size": 1.1}, "LDA against r²SCAN+rVV10": {"on_each_member's_sign": {"agree": 3, "disagree": 0}, "on_each_pair's_order": {"agree": 3, "disagree": 0}, "mean_difference": 1.57, "mean_absolute_difference_as_percent_of_the_mean_size": 1.4, "mean_absolute_difference_in_changes_between_members_as_percent_of_their_mean_size": 5.3}}}]}